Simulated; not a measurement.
{"material": "amorphous Si₃₆N₂₈C₂₀H₁₆ at 2.019 g/cm³", "nominal_atomic_percent": {"C": 20.0, "H": 16.0, "N": 28.0, "Si": 36.0}, "how_its_cells_were_made": "Learned potentials (NEPs) cooled 6 melts of about 114 atoms (starting temperature 3300 to 3800 K) at 7.2 to 30 K/ps, at the stated density. Of several coolings of each, the amorphous one of lowest energy was annealed by the learned potential PET-MAD. The amorphous ones were 6 from the NEP fitted to PBEsol. VASP, in r²SCAN+rVV10 without spin, then relaxed each glass's atoms at 0 K. Springs hindered gas molecules from forming while it was hot. The density is an input. So fast a quench leaves far more dangling bonds than a real film has, and the composition may really crystallise or unmix.", "cell": "Number 2 of 6. One cell's values scatter about the glass's.", "atoms_in_the_cell": {"C": 23, "H": 18, "N": 32, "Si": 41}, "structure": {"method": "A learned potential's quench, last relaxed in r²SCAN+rVV10 by our DFT code.", "cubic_cell_side_angstrom": 11.592, "positions_angstrom": {"C": [[4.88, 1.2, 8.68], [9.31, 0.34, 1.86], [3.79, 1.29, 11.44], [6.38, 4.36, 3.74], [1.04, 5.84, 8.89], [0.07, 10.17, 3.22], [5.34, 8.23, 9.15], [8.29, 5.8, 1.69], [1.63, 6.13, 5.79], [6.59, 11.46, 0.75], [5.26, 3.43, 3.16], [9.16, 3.1, 3.02], [5.83, 9.79, 2.99], [7.66, 9.93, 8.08], [2.89, 4.38, 1.43], [2.47, 3.45, 4.55], [7.68, 6.12, 9.74], [1.29, 3.61, 7.48], [4.28, 5.23, 8.78], [5.69, 0.03, 9.42], [9.69, 5.36, 7.51], [8.47, 8.82, 8.86], [5.27, 3.27, 6.38]], "H": [[6.42, 0.31, 1.74], [1.83, 4.65, 1.4], [11.27, 9.33, 2.64], [0.3, 1.14, 6.71], [4.98, 10.5, 2.87], [9.55, 3.1, 2.0], [1.96, 2.55, 4.15], [1.17, 10.13, 3.17], [0.9, 6.47, 9.78], [5.51, 3.1, 2.15], [9.3, 5.93, 1.29], [9.59, 0.42, 10.01], [5.68, 3.82, 0.45], [5.25, 2.47, 3.71], [1.78, 10.66, 5.51], [9.95, 10.52, 7.71], [10.82, 3.69, 9.48], [9.18, 9.26, 9.57]], "N": [[8.34, 7.85, 6.31], [2.98, 1.31, 6.31], [4.89, 4.07, 11.44], [9.61, 1.16, 4.93], [8.27, 3.22, 5.85], [11.3, 8.01, 7.11], [0.11, 1.55, 3.29], [1.67, 9.99, 6.27], [3.73, 8.44, 5.12], [5.48, 6.1, 1.7], [6.69, 5.63, 10.74], [4.15, 10.34, 7.41], [11.07, 3.83, 5.2], [2.63, 3.28, 10.11], [6.72, 3.71, 8.82], [6.88, 5.4, 6.69], [8.61, 0.28, 10.27], [6.62, 8.12, 0.09], [8.42, 10.37, 5.05], [3.73, 6.98, 11.33], [10.48, 10.66, 6.87], [8.66, 5.54, 4.67], [7.41, 1.19, 7.43], [2.66, 7.96, 7.79], [2.21, 0.84, 8.63], [4.43, 6.42, 6.55], [4.68, 9.83, 0.06], [6.31, 7.22, 4.39], [11.18, 10.15, 4.61], [6.15, 9.79, 5.57], [3.91, 5.83, 3.87], [7.12, 0.96, 4.31]], "Si": [[7.17, 7.8, 9.74], [7.68, 9.46, 6.32], [1.22, 6.97, 7.35], [9.6, 7.5, 7.5], [3.25, 1.66, 9.76], [3.61, 0.36, 7.63], [5.53, 9.95, 8.44], [8.07, 1.53, 5.83], [0.03, 9.52, 6.25], [3.7, 2.67, 5.67], [6.09, 9.62, 1.08], [7.55, 6.63, 5.44], [11.33, 4.58, 8.4], [8.16, 4.73, 3.1], [5.03, 11.56, 11.24], [4.11, 5.7, 0.71], [6.08, 2.36, 7.89], [3.48, 4.28, 3.22], [8.31, 0.2, 0.38], [4.75, 8.23, 10.95], [1.19, 4.39, 5.7], [6.91, 10.76, 4.31], [9.93, 11.05, 5.3], [2.43, 4.5, 8.86], [8.53, 1.36, 3.26], [7.49, 0.04, 8.83], [5.57, 6.0, 3.41], [3.28, 6.68, 5.26], [6.78, 4.02, 5.5], [10.63, 2.55, 4.12], [7.9, 5.06, 8.3], [4.13, 7.06, 8.19], [1.49, 1.76, 7.33], [5.35, 8.69, 4.52], [3.11, 9.18, 6.62], [6.92, 6.37, 0.74], [5.14, 5.03, 7.14], [5.62, 4.62, 9.94], [9.55, 4.53, 5.78], [11.03, 0.27, 2.53], [3.43, 3.07, 0.1]]}}, "density": {"method": "It's an input.", "g_per_cm3": 2.02}, "pressure": {"method": "The static pressure at that density, in r²SCAN+rVV10 by our DFT code.", "known_error": "It was within 1.5 GPa of VASP's in 19 films. It depends on the quench, and isn't a prediction of a deposited film's stress.", "gpa": -4.6}, "thermal_conductivity": {"method": "Calculated by the harmonic theory of Allen and Feldman, in r²SCAN+rVV10 without spin, by our plane-wave PAW DFT code. That relaxed the cell's atoms again at its volume, to 0.003 eV/Å, and found its force constants by perturbation theory, at 500 eV and the k-point (¼, ¼, ¼). They were interpolated to 4×4×4 wavevectors, with the long-ranged forces of the Born charges. A mode's diffusivity sums its couplings to the others by the heat flux, and we gave that sum's delta function a Gaussian's standard deviation of 1.8 meV, which is four spacings of the lower half of the modes. The modes have Bose–Einstein statistics, and the structure is frozen at every temperature. Anharmonicity, the long free paths of sound waves, any electrons' heat and a film's interfaces are left out.", "known_error": "It failed its check, and can read far too low. For 17 films of silicon nitride, silicon and carbon at room temperature, it gave a median 0.7 of the measured value, and 0.4 to 1.0 for eight in ten. It told them apart no better than one constant does. Hydrogenated silicon came out at a third of the measured value, and a bulk diamond-like carbon at under a tenth. Three carbon films read 0.8 to 1.5 at room temperature, and 0.4 to 0.9 at 100 K.", "cautions": ["Some of these results are doubtful; see the notes after them."], "at_300_k_w_per_m_k": 0.776, "along_x_y_and_z_at_300_k_w_per_m_k": [0.664, 0.907, 0.758], "by_temperature_w_per_m_k": {"100 K": 0.314, "150 K": 0.482, "200 K": 0.609, "250 K": 0.705, "300 K": 0.776, "400 K": 0.872, "500 K": 0.93, "600 K": 0.966}, "notes_on_the_results": {"cautions": ["In this cell, halving or doubling the Gaussian changes the value at 100 K by 13%."]}}, "dielectric_response": {"method": "Perturbation theory in r²SCAN+rVV10 by our DFT code, on a shifted 2×2×2 mesh, with the ions' part from the harmonic modes at Γ. One soft mode can dominate that part in a cell.", "known_error": "These weren't checked against measurements, and defect levels in a quenched cell's gap can inflate them. In 16 cells the electronic constant was a median 7% above that of a method in VASP, and the static one 11%.", "electronic_dielectric_constant": 3.87, "static_dielectric_constant": 6.21, "mean_born_charges_e": {"C": -1.62, "H": 0.03, "N": -2.3, "Si": 2.69}}, "notes_on_the_results": {"remarks": ["The cells that count have small voids, as 3% of their volume lies over 2.5 Å from any atom."]}, "run_times": ["r²SCAN+rVV10 relaxation, perturbation theory with a field and Allen–Feldman sums in our DFT code (114 atoms): 760 s on 16 vCPUs (AMD EPYC)."]}